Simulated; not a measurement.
{"title": "On MgF₂(110), HCl hands one Cl to one Mg atom, and leaves with one of the surface's halogen atoms", "sort": "barrier of a ligand exchange", "process": "A model of a step in thermal atomic layer etching. Materials and reagents are varied systematically, so this pair needn't be a known or workable etch.", "equation": "F* + HCl → Cl* + HF", "notation": "A star marks what is bound to the surface. Each gas is the one written molecule, though some would condense or form dimers, as those of Al and Ga do strongly.", "surface": "MgF₂(110). The reacting atom is one of the top Mg atoms, chosen for its low coordination. It starts with 5 F as neighbours, of which no F is terminal. Only paths that hand the ligand to that atom were searched.", "series": [{"series": "On fluorides and fluorinated surfaces, HCl hands one Cl to a metal atom, and leaves with one of the surface's halogen atoms", "what_changes": "the surface", "here": "MgF₂(110)"}, {"series": "On the (110) face of a rutile difluoride, HCl hands one Cl to a metal atom, and leaves with one of the surface's halogen atoms", "what_changes": "the compound", "here": "MgF₂"}, {"series": "On MgF₂(110), a reagent hands one Cl to one Mg atom, and leaves with one of the surface's halogen atoms", "what_changes": "the reagent", "here": "HCl"}, {"series": "On MgF₂(110), HL hands one L to one Mg atom, and leaves with one of the surface's halogen atoms", "what_changes": "the ligand L", "here": "Cl"}], "method": {"slab": "The slab was cut from the crystal, at r²SCAN+rVV10's lattice, as a stoichiometric and nonpolar one whose ending the learned potential PET-MAD chose. Both its sides were relaxed in r²SCAN+rVV10 before its lowest atoms were held. For this record DFT relaxed all but the 40 held atoms of the slab's 144 (Mg₄₈F₉₆), in a periodic cell of 13.02 by 13.78 Å at 62° (1.58 nm²) that is 22.5 Å high.", "dft": "Plane-wave PAW DFT, with a cutoff of 570 eV (around which the plane waves fade out), the Γ point alone, Gaussian smearing of 0.02 eV and a dipole correction. Each gas is one molecule in a box, at the same cutoff. Structures were converged on r²SCAN+rVV10's own forces, to 0.03 eV/Å unless a doubt says otherwise, by our optimiser, in which a learned potential only chooses the next point. Each energy is then a single point with a search for lower electronic states, magnetic ones included. The values in HSE06-D3(BJ), rev-vdW-DF2, RPBE and ωB97M-V are such single points on r²SCAN+rVV10's structures, and not those methods' own minima or saddles. RPBE has no dispersion term, so can put a state that dispersion binds, as it does a large adsorbed molecule, far too high.", "search": "Paths were searched with the potential PET-MAD (PET-MAD-S 1.6, learned from r²SCAN without spin), with D3(BJ) added. From 16 choices of reacting atoms it relaxed 160 poses with the bonds half made, tried to climb from 16 of them to saddles, and drove the bonds from 20 other starts, and found 23 paths, repeats included. The choices were of these sorts: H goes to a bridging F that isn't bonded to that Mg atom; H goes to a bridging F of the same Mg atom. 3 of the lowest paths were then tried in DFT. The record gives one that runs downhill from the gas if there is one, and otherwise the lowest, preferring those without side reactions. A lower path, or another reaction altogether, may exist. Any barrier between the gas and the path's start wasn't searched for in DFT. Where a path's products lie above its saddle, it was ranked mostly by their energy in the potential. The potential also searched for deeper bound states, from about 30 starts in which the ligand had already passed. In r²SCAN+rVV10, none had a rise to the products over 0.1 eV above the path's largest.", "zero_point_terms": "They are harmonic, from the vibrations of 11 atoms at and around the reacting bonds, with all the others held.", "warnings": "The optimiser's points go through the program's interface for dynamics, which can warn of a trajectory's energy whenever the search jumps to an unrelated structure. A real change of electronic state at a given structure shows against its single point, and is then listed as a doubt."}, "known_errors": ["This sort missed our check against the temperatures at which chlorosilanes begin to exchange Cl for F on fluoride powders, which tests only an order. Over 14 cases, the path's highest point over the free reagent in r²SCAN+rVV10 put 16 of 22 like pairs (73%) in the measured order, where the mark was 75% and chance gives 50%. No other reagent or sort of surface was tested. Si(CH₃)₄, which doesn't react, lay above SiCl₄ on 5 of the 5 fluorides that have both values, where the mark was 5 of 6. No single step's measured barrier was found.", "A search with twice the effort and another seed led DFT to a highest saddle or a product over 0.1 eV lower in 8 of 28 repeated cases (by up to 1.19 eV), and to another sort of outcome in 3. On bare oxides alone, it found a lower one in 4 of 7. A finer k-mesh changed 14 cases' energies by 0.003 eV on average (0.4% of their mean size), and by at most 0.01.", "Molecules and crystals passed our check of the changes between like cases, against measured or tabulated enthalpies, which include the vibrations that these energies lack. r²SCAN+rVV10's mean errors, with their shares of the enthalpies' mean size, were 0.17 eV (5%) for 19 sublimations of halides, 0.10 eV (9%) for 13 gaseous dimers and adducts, 0.31 eV (33%) for 9 gas reactions that each exchange two to four F for Cl (half of it from InF₃ alone) and 0.33 eV (35%) for 4 reactions that form gaseous acetylacetonates. In the first two groups its values mostly lie above the enthalpies. On r²SCAN+rVV10's structures the four shares were 4, 8, 50 and 52% in HSE06-D3(BJ); 11, 10, 39 and 46% in rev-vdW-DF2; 43, 42, 41 and 53% in RPBE; 4, 5, 35 and 24% in ωB97M-V.", "Energies are electronic ones, extrapolated to no smearing, with no zero-point, thermal or entropy terms and no spin–orbit coupling. They hold for this slab and coverage, and the slab's size wasn't varied for this case."], "doubts": ["Some of these results are doubtful; see the notes after them."], "reacting_bonds": {"site_and_mechanism": "H goes to a bridging F that isn't bonded to that Mg atom", "bonds_to_form": ["Cl146–Mg47", "H145–F129"], "bonds_to_break": ["H145–Cl146"]}, "outcome": "No saddle was found on this path. The atoms were dragged into the product's bonding, and fell out of it when they were let go. So as far as it was followed, the step needs only the rise to the products apart. The rest of the way to the gas wasn't calculated.", "values": [{"quantity": "rise with no saddle", "definition": "The energy of the products apart less that of the path's start. r²SCAN+rVV10 found no saddle on the way. The other methods didn't test for one.", "eV": {"r²SCAN+rVV10": 1.25, "HSE06-D3(BJ)": 1.06, "rev-vdW-DF2": 1.18, "RPBE": 0.85, "ωB97M-V": 1.09}, "agreement": "The slab's 4 methods with dispersion span 0.19 eV, or 15% of r²SCAN+rVV10's value.", "zero_point_term_to_add_eV": {"r²SCAN+rVV10": -0.01}}, {"quantity": "adsorption energy", "definition": "The energy of the path's start less that of the reactants apart. It's negative where the gas binds, before it reacts. Only places near the reacting sites were searched.", "eV": {"r²SCAN+rVV10": -0.9, "HSE06-D3(BJ)": -0.84, "rev-vdW-DF2": -0.77, "RPBE": -0.32, "ωB97M-V": -0.77}, "agreement": "The slab's 4 methods with dispersion agree on the sign, and span 0.13 eV, or 14% of r²SCAN+rVV10's value. RPBE, without dispersion, has the same sign as r²SCAN+rVV10.", "zero_point_term_to_add_eV": {"r²SCAN+rVV10": 0.05}}, {"quantity": "reaction energy", "definition": "The energy of the products apart less that of the reactants apart. It's negative where the step releases energy. The surface after was relaxed from this path's end, and may not be in its lowest form.", "eV": {"r²SCAN+rVV10": 0.35, "HSE06-D3(BJ)": 0.22, "rev-vdW-DF2": 0.41, "RPBE": 0.53, "ωB97M-V": 0.32}, "agreement": "The slab's 4 methods with dispersion agree on the sign, and span 0.19 eV, or 54% of r²SCAN+rVV10's value. RPBE, without dispersion, has the same sign as r²SCAN+rVV10.", "zero_point_term_to_add_eV": {"r²SCAN+rVV10": 0.04}}], "notes": ["Once the gas had left, the ligand moved to another atom, from Mg47 to Mg20 and Mg22.", "DFT also converged a saddle of a proposed path, at -0.55 eV from the reactants apart, which isn't on the path that is given."], "states": {"about": "All of these are r²SCAN+rVV10's, unless a key names another method. An atom's number is its place in the cell, and a bonded neighbour is any atom within about 1.3 times the sum of the covalent radii, which at a saddle can be a mere contact. Energies count from the surface before the step, with any arriving gas far away. Stiff vibrations are the harmonic ones above 1300 cm⁻¹, of the atoms around the reacting bonds alone. A slab's gap and edges are those of the whole thin slab at its k-points, surface states and underside included, so they aren't the material's own. Where a molecule has no bound empty level, its LUMO is a state of its box. The dipole is the whole cell's, and is positive where its positive end is on top.", "in_order": [{"state": "the surface before the step", "is": "a minimum", "bonded_neighbours_Å": {"Mg47": "F111 1.91, F96 1.96, F128 1.96, F121 1.96, F118 1.96", "F129": "Mg22 1.90, Mg20 1.90"}, "bader_charges_e": {"Mg47": 1.8, "F129": -0.89}, "gap_eV": {"r²SCAN+rVV10": 6.8, "HSE06-D3(BJ)": 8.13}, "band_edges_from_the_vacuum_eV": {"r²SCAN+rVV10": {"highest_filled": -9.2, "lowest_empty": -2.4}, "HSE06-D3(BJ)": {"highest_filled": -10.34, "lowest_empty": -2.21}}, "dipole_e_Å": 0.0}, {"state": "the arriving gas", "is": "a molecule of HCl", "lengths_Å": {"H145–Cl146": 1.28}, "stiff_vibrations_per_cm": [2969], "bonded_neighbours_Å": {"H145": "Cl146 1.28", "Cl146": "H145 1.28"}, "bader_charges_e": {"H145": 0.29, "Cl146": -0.29}, "homo_lumo_gap_eV": {"r²SCAN+rVV10": 7.77, "HSE06-D3(BJ)": 8.29}}, {"state": "the path's start", "is": "a minimum", "energy_eV": -0.9, "lengths_Å": {"Cl146–Mg47": 2.55, "H145–F129": 1.45, "H145–Cl146": 1.38}, "stiff_vibrations_per_cm": [1870], "bonded_neighbours_Å": {"Mg47": "F121 1.97, F118 1.97, F111 1.98, F128 2.00, F96 2.00, Cl146 2.55", "F129": "Mg22 1.98, Mg20 1.98", "H145": "Cl146 1.38", "Cl146": "H145 1.38, Mg47 2.55"}, "bader_charges_e": {"Mg47": 1.79, "F129": -0.84, "H145": 0.48, "Cl146": -0.52, "sum over the atoms from the gas": -0.04}, "gap_eV": {"r²SCAN+rVV10": 6.59, "HSE06-D3(BJ)": 7.49}, "dipole_e_Å": 0.02}, {"state": "the path's end", "is": "no minimum, but the point to which the atoms were dragged", "energy_eV": -0.72, "lengths_Å": {"Cl146–Mg47": 2.41, "H145–F129": 1.05, "H145–Cl146": 1.77}}, {"state": "the surface after the step", "is": "a minimum", "lengths_Å": {"Cl146–Mg47": 3.78}, "bonded_neighbours_Å": {"Mg47": "F111 1.92, F118 1.96, F121 1.96, F128 1.97, F96 1.97", "Cl146": "Mg22 2.39, Mg20 2.39"}, "bader_charges_e": {"Mg47": 1.8, "Cl146": -0.84}, "gap_eV": {"r²SCAN+rVV10": 5.3, "HSE06-D3(BJ)": 6.14}, "band_edges_from_the_vacuum_eV": {"r²SCAN+rVV10": {"highest_filled": -7.88, "lowest_empty": -2.58}, "HSE06-D3(BJ)": {"highest_filled": -8.52, "lowest_empty": -2.39}}, "dipole_e_Å": -0.18, "other_bonds_since_the_reactants": "Mg20–Cl146 and Mg22–Cl146 formed"}, {"state": "the leaving gas", "is": "a molecule of HF", "lengths_Å": {"H145–F129": 0.92}, "stiff_vibrations_per_cm": [4093], "bonded_neighbours_Å": {"F129": "H145 0.92", "H145": "F129 0.92"}, "bader_charges_e": {"F129": -0.72, "H145": 0.72}, "homo_lumo_gap_eV": {"r²SCAN+rVV10": 9.74, "HSE06-D3(BJ)": 10.74}}]}, "structures": {"about": "Positions in Å of the reacting groups and the atoms that hold them, with the vacuum along +z. The minima and saddles are r²SCAN+rVV10's. The slab is periodic in its plane, so two bonded atoms may be printed a cell apart.", "the path's start": "Mg20 -0.01 1.49 13.85; Mg22 -0.01 4.58 13.85; Mg47 3.24 3.04 13.82; F96 1.98 4.58 13.73; F111 3.28 3.04 11.85; F118 4.47 1.49 13.90; F121 4.47 4.58 13.89; F128 1.98 1.49 13.73; F129 0.13 3.04 15.08; H145 1.36 3.04 15.84; Cl146 2.66 3.04 16.31", "the surface after the step": "Mg20 0.00 1.45 13.93; Mg22 0.00 4.62 13.93; Mg47 3.23 3.04 13.73; F96 2.01 4.57 13.85; F111 3.26 3.04 11.81; F118 4.47 1.52 13.91; F121 4.47 4.55 13.91; F128 2.01 1.50 13.85; Cl146 0.02 3.04 15.72"}, "notes_on_the_results": {"doubts": ["The path was followed only to where the leaving halogen is still bonded to the surface, so a saddle may follow, and the rise may be larger."]}, "run_times": ["search for a molecule's low forms with the learned potential OrbMol-v2, 2 runs (2 atoms): 9 to 16 s each on 8 vCPUs (AMD EPYC).", "search for the step's paths with the learned potential PET-MAD and D3(BJ) (146 atoms): 1,775 s on 16 vCPUs (AMD EPYC).", "r²SCAN+rVV10 relaxation, with the learned potential PET-MAD choosing the steps, 9 runs (144 to 146 atoms): 34 to 244 s each on 16 vCPUs (AMD EPYC, Intel Xeon).", "r²SCAN+rVV10 single point, with a search for lower electronic states, 11 runs (144 to 146 atoms): 55 to 250 s each on 16 vCPUs (AMD EPYC, Intel Xeon).", "r²SCAN+rVV10 relaxation of a molecule in the DFT code, with the learned potential PET-MAD choosing the steps, 3 runs (2 atoms): 9 to 43 s each on 8 vCPUs (AMD EPYC, Intel Xeon).", "r²SCAN+rVV10 single point of a molecule in the DFT code, with a search for lower electronic states, 5 runs (2 atoms): 14 to 37 s each on 8 vCPUs (AMD EPYC).", "r²SCAN+rVV10 search for saddles and their ends in the DFT code, with the learned potential PET-MAD choosing the steps (146 atoms): 3,391 s on 16 vCPUs (Intel Xeon).", "rev-vdW-DF2 single point of a molecule in the DFT code, with a search for lower electronic states, 4 runs (2 atoms): 14 to 21 s each on 8 vCPUs (AMD EPYC).", "RPBE single point of a molecule in the DFT code, with a search for lower electronic states, 4 runs (2 atoms): 8 to 9 s each on 8 vCPUs (AMD EPYC).", "HSE06-D3(BJ) single point of a molecule in the DFT code, with a search for lower electronic states, 4 runs (2 atoms): 13 to 19 s each on 8 vCPUs (AMD EPYC).", "ωB97M-V single point of a molecule in the DFT code, with a search for lower electronic states, 4 runs (2 atoms): 36 to 66 s each on 8 vCPUs (AMD EPYC).", "rev-vdW-DF2 single point, with a search for lower electronic states, 3 runs (144 atoms): 40 to 191 s each on 16 vCPUs (AMD EPYC, Intel Xeon).", "RPBE single point, with a search for lower electronic states, 3 runs (144 atoms): 28 to 46 s each on 16 vCPUs (AMD EPYC, AMD EPYC 9R45, Intel Xeon).", "HSE06-D3(BJ) single point, with a search for lower electronic states, 2 runs (144 atoms): 271 to 463 s each on 16 vCPUs (AMD EPYC, Intel Xeon).", "ωB97M-V single point, with a search for lower electronic states, 2 runs (144 atoms): 1,179 to 2,029 s each on 16 vCPUs (AMD EPYC, Intel Xeon).", "rev-vdW-DF2 single points on 2 structures in the DFT code, with a search for lower electronic states (146 atoms): 168 s on 16 vCPUs (Intel Xeon 6975P-C).", "RPBE single points on 2 structures in the DFT code, with a search for lower electronic states (146 atoms): 146 s on 16 vCPUs (Intel Xeon).", "HSE06-D3(BJ) single points on 2 structures in the DFT code, with a search for lower electronic states (146 atoms): 1,482 s on 16 vCPUs (Intel Xeon).", "ωB97M-V single points on 2 structures in the DFT code, with a search for lower electronic states (146 atoms): 1,989 s on 16 vCPUs (Intel Xeon).", "r²SCAN+rVV10 force constants by finite differences in the DFT code, 3 runs (144 to 146 atoms): 636 to 995 s each on 16 vCPUs (AMD EPYC, Intel Xeon, Intel Xeon 6975P-C).", "r²SCAN+rVV10 force constants by finite differences in the DFT code, 2 runs (2 atoms): 25 to 41 s each on 8 vCPUs (AMD EPYC).", "search for bound states with the learned potential PET-MAD and D3(BJ) (146 atoms): 367 s on 16 vCPUs (AMD EPYC).", "HSE06-D3(BJ) single point, with a search for lower electronic states (144 atoms): 17 s on one H100.", "ωB97M-V single point, with a search for lower electronic states (144 atoms): 32 s on one H200.", "search for low forms with the learned potential PET-MAD and D3(BJ) (144 atoms): 1,220 s on 16 vCPUs (AMD EPYC).", "r²SCAN+rVV10 relaxation of a molecule in the DFT code, with the learned potential OrbMol-v2 choosing the steps, 2 runs (2 atoms): 12 to 13 s each on 16 vCPUs (AMD EPYC)."]}